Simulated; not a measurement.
{"material": "monolayer HfS₂ on Ru(11-20)", "family": "contacts to monolayer semiconductors", "design": {"channel": "HfS2", "contact": "Ru", "face": "(11-20)"}, "system": "monolayer HfS₂ on Ru(11-20)", "channel": "HfS₂", "contact": "Ru", "contact_structure": "hcp", "contact_face": "(11-20)", "method": "One unstrained sheet on a slab of the contact, relaxed in r²SCAN+rVV10 by our DFT code, with 0.1 eV of Gaussian smearing, from a structure that the learned potential PET-MAD had chosen and relaxed. The free sheet's HSE06 band edges, with spin–orbit shifts from r²SCAN in VASP, are placed by the electrostatic potential at the sheet's innermost atoms. The values are the cells' weighted mean.", "check_against_measurements": {"summary": "Against published spectra of 18 monolayers on clean conductors (such as those of Bruix et al.), hole barriers were 0.20 eV off (root mean square, and 0.64 at worst), and the change from one channel to another 0.13 eV off, while three monolayer transistors' electron barriers (Xing et al. and Liu et al.) were 0.16 to 0.63 eV under the calculated ones. The change from one contact to another is much less sure: in those spectra it was 0.23 eV off, no better than predicting no change (0.20), and in devices, mostly of thicker flakes that were calculated as one sheet, it was 0.34 eV off against 0.42, a gain that rests on one laboratory's series, with only 5 of 14 large calculated changes measured at half their size or more. One more measured contact gave no result, as its relaxation didn't settle. A later comparison, with one spectrum each of MoSSe, WSSe, PtTe₂, phosphorene, arsenene and PbI₂ (such as that of Sakano et al.), was worse: their hole barriers were 0.38 eV off (0.73 for phosphorene), and a change of channel 0.41 eV, against 0.73 for predicting none. Beyond those, only the dichalcogenides of Mo and W, PtSe₂, InSe and GaSe were compared. The other properties, the metallic compounds and most of the other contacts weren't.", "properties": {"electron barrier": {"bar": "missed, with an error of 0.23 eV in a change of contact in spectra, against 0.20 for predicting no change, though it met the bar in devices and, over all the spectra, for a change of channel", "least_change_taken_as_resolved": "0.45 eV"}, "hole barrier": {"bar": "missed, with an error of 0.23 eV in a change of contact in spectra, against 0.20 for predicting no change, though it met the bar in devices and, over all the spectra, for a change of channel", "least_change_taken_as_resolved": "0.45 eV"}}, "failed": {"a barrier's change between two contacts, against spectra": "an error in a change of 0.23 eV, against a bar of 0.40 and 0.20 for predicting no change, though it beat that against devices"}}, "limits": "This is an ideal, clean and static contact to an undoped sheet, unlike a metal that is evaporated straight onto one. The free sheet's edges are moved rigidly, which leaves out the contact's screening of the gap and the mixing of their states. Barriers read from transistors can be far lower. Only pure Fe, Co and Ni have spin, and no charge density wave is looked for, though a contact's free top layer can relax into one. The sheet can shift one thin slab's work function by up to about 0.3 eV.", "caution": "Some of these results are doubtful; see the notes after them.", "definitions": "The electron barrier is the sheet's conduction edge less the Fermi level, and the hole barrier the Fermi level less its valence edge. The spacing is between the two facing planes of atoms. The work of separation parts the two without letting either relax.", "free_sheet": {"structure": "1T", "lattice_A": [3.633, 3.633], "ionisation_energy_eV": 6.946, "electron_affinity_eV": 4.893}, "values": {"electron_barrier_eV": 0.588, "hole_barrier_eV": 1.465, "work_function_of_slab_underside_eV": 4.446, "vacuum_level_change_on_adding_sheet_eV": 0.716, "rigid_work_of_separation_J_per_m2": 2.811, "spacing_between_outer_planes_A": 1.344}, "cells": [{"contact_thickness": "6 planes", "contact_strains": [0.0291, -0.0212], "area_A2": 80.02, "weight": 0.5, "values": {"electron_barrier_eV": 0.584, "hole_barrier_eV": 1.469, "work_function_of_slab_underside_eV": 4.503, "vacuum_level_change_on_adding_sheet_eV": 0.657, "rigid_work_of_separation_J_per_m2": 2.793, "spacing_between_outer_planes_A": 1.345}, "largest_force_eV_per_A": 0.024, "structure_from_learned_potential": {"cell_A": [[-1.817, 9.439, 0.0], [-7.266, -6.293, 0.0], [0.0, 0.0, 25.052]], "symbols": ["Hf", "S", "S", "Hf", "S", "S", "Hf", "S", "S", "Hf", "S", "S", "Hf", "S", "S", "Hf", "S", "S", "Hf", "S", "S", "Ru", "Ru", "Ru", "Ru", "Ru", "Ru", "Ru", "Ru", "Ru", "Ru", "Ru", "Ru", "Ru", "Ru", "Ru", "Ru", "Ru", "Ru", "Ru", "Ru", "Ru", "Ru", "Ru", "Ru", "Ru", "Ru", "Ru", "Ru", "Ru", "Ru", "Ru", "Ru", "Ru", "Ru", "Ru", "Ru", "Ru", "Ru", "Ru", "Ru", "Ru", "Ru", "Ru", "Ru", "Ru", "Ru", "Ru", "Ru"], "positions_A": [[-9.382, 0.267, 16.654], [-9.307, 2.336, 18.031], [-7.666, 1.193, 14.998], [-11.166, 3.271, 16.56], [-11.127, 5.44, 18.052], [-9.326, 4.472, 15.371], [-7.445, 3.288, 16.54], [-7.43, 5.436, 18.042], [-5.693, 4.368, 15.086], [-9.269, 6.574, 16.802], [-9.204, 8.767, 17.922], [-7.632, 7.364, 14.838], [-3.83, 3.38, 16.598], [-3.936, 5.499, 18.004], [-1.94, 4.457, 15.256], [-5.74, 6.563, 16.542], [-5.765, 8.643, 17.931], [-3.852, 7.531, 14.958], [-7.378, 9.735, 16.271], [-7.454, 11.69, 17.925], [-5.39, 10.893, 15.008], [0.019, -0.034, 13.553], [-3.857, -3.203, 13.756], [-2.791, 3.122, 13.595], [-6.283, -0.102, 13.621], [-6.401, 2.665, 13.708], [-2.936, 5.831, 13.605], [-7.352, -3.569, 13.571], [-3.602, -0.447, 13.837], [-5.463, -4.761, 12.275], [-1.779, -1.522, 12.211], [-0.919, 4.741, 12.25], [-4.515, 1.562, 12.269], [-4.719, 4.209, 12.269], [-8.318, 1.022, 12.264], [-5.635, -2.146, 12.172], [-1.949, 1.068, 12.264], [-3.633, -3.146, 10.93], [0.0, 0.0, 10.93], [-6.358, 0.0, 10.93], [-2.725, 3.146, 10.93], [-2.876, 5.768, 10.93], [-6.51, 2.622, 10.93], [-3.785, -0.524, 10.93], [-7.418, -3.671, 10.93], [-1.817, -1.573, 9.586], [-5.45, -4.72, 9.586], [-4.542, 1.573, 9.586], [-0.908, 4.72, 9.586], [-8.326, 1.049, 9.586], [-4.693, 4.195, 9.586], [-1.968, 1.049, 9.586], [-5.601, -2.098, 9.586], [0.0, 0.0, 8.226], [-3.633, -3.146, 8.226], [-2.725, 3.146, 8.226], [-6.358, 0.0, 8.226], [-6.51, 2.622, 8.226], [-2.876, 5.768, 8.226], [-7.418, -3.671, 8.226], [-3.785, -0.524, 8.226], [-5.45, -4.72, 7.0], [-1.817, -1.573, 7.0], [-0.908, 4.72, 7.0], [-4.542, 1.573, 7.0], [-4.693, 4.195, 7.0], [-8.326, 1.049, 7.0], [-5.601, -2.098, 7.0], [-1.968, 1.049, 7.0]]}, "structure_after_dft": {"cell_A": [[-1.817, 9.439, 0.0], [-7.266, -6.293, 0.0], [0.0, 0.0, 25.052]], "symbols": ["Hf", "S", "S", "Hf", "S", "S", "Hf", "S", "S", "Hf", "S", "S", "Hf", "S", "S", "Hf", "S", "S", "Hf", "S", "S", "Ru", "Ru", "Ru", "Ru", "Ru", "Ru", "Ru", "Ru", "Ru", "Ru", "Ru", "Ru", "Ru", "Ru", "Ru", "Ru", "Ru", "Ru", "Ru", "Ru", "Ru", "Ru", "Ru", "Ru", "Ru", "Ru", "Ru", "Ru", "Ru", "Ru", "Ru", "Ru", "Ru", "Ru", "Ru", "Ru", "Ru", "Ru", "Ru", "Ru", "Ru", "Ru", "Ru", "Ru", "Ru", "Ru", "Ru", "Ru"], "positions_A": [[-9.059, 0.174, 16.623], [-9.056, 2.312, 18.008], [-7.394, 1.253, 15.158], [-10.859, 3.278, 16.499], [-10.966, 5.467, 17.985], [-8.956, 4.474, 15.399], [-7.133, 3.35, 16.725], [-7.123, 5.578, 17.996], [-5.614, 4.396, 15.023], [-9.12, 6.552, 16.831], [-8.934, 8.736, 17.96], [-7.414, 7.421, 14.71], [-3.613, 3.515, 16.373], [-3.71, 5.544, 17.873], [-1.571, 4.43, 15.121], [-5.429, 6.626, 16.379], [-5.481, 8.648, 17.842], [-3.447, 7.752, 14.745], [-7.138, 9.758, 16.26], [-7.074, 11.734, 17.894], [-5.158, 10.84, 14.996], [-0.103, -0.036, 13.595], [-3.757, -3.201, 13.657], [-2.772, 3.107, 13.614], [-6.28, -0.034, 13.602], [-6.428, 2.684, 13.691], [-2.866, 5.798, 13.758], [-7.316, -3.477, 13.666], [-3.628, -0.504, 13.828], [-5.455, -4.718, 12.278], [-1.803, -1.576, 12.234], [-0.901, 4.774, 12.254], [-4.515, 1.568, 12.288], [-4.718, 4.188, 12.257], [-8.338, 1.028, 12.28], [-5.62, -2.121, 12.186], [-1.994, 1.031, 12.255], [-3.633, -3.146, 10.96], [0.0, 0.0, 10.96], [-6.358, 0.0, 10.96], [-2.725, 3.146, 10.96], [-2.876, 5.768, 10.96], [-6.51, 2.622, 10.96], [-3.785, -0.524, 10.96], [-7.418, -3.671, 10.96], [-1.817, -1.573, 9.615], [-5.45, -4.72, 9.615], [-4.542, 1.573, 9.615], [-0.908, 4.72, 9.615], [-8.326, 1.049, 9.615], [-4.693, 4.195, 9.615], [-1.968, 1.049, 9.615], [-5.601, -2.098, 9.615], [0.0, 0.0, 8.26], [-3.633, -3.146, 8.26], [-2.725, 3.146, 8.26], [-6.358, 0.0, 8.26], [-6.51, 2.622, 8.26], [-2.876, 5.768, 8.26], [-7.418, -3.671, 8.26], [-3.785, -0.524, 8.26], [-5.45, -4.72, 7.001], [-1.817, -1.573, 7.001], [-0.908, 4.72, 7.001], [-4.542, 1.573, 7.001], [-4.693, 4.195, 7.001], [-8.326, 1.049, 7.001], [-5.601, -2.098, 7.001], [-1.968, 1.049, 7.001]]}}, {"contact_thickness": "7 planes", "contact_strains": [0.0291, -0.0212], "area_A2": 80.02, "weight": 0.5, "values": {"electron_barrier_eV": 0.592, "hole_barrier_eV": 1.461, "work_function_of_slab_underside_eV": 4.389, "vacuum_level_change_on_adding_sheet_eV": 0.775, "rigid_work_of_separation_J_per_m2": 2.83, "spacing_between_outer_planes_A": 1.343}, "largest_force_eV_per_A": 0.037, "structure_from_learned_potential": {"cell_A": [[-1.817, 9.439, 0.0], [-7.266, -6.293, 0.0], [0.0, 0.0, 26.408]], "symbols": ["Hf", "S", "S", "Hf", "S", "S", "Hf", "S", "S", "Hf", "S", "S", "Hf", "S", "S", "Hf", "S", "S", "Hf", "S", "S", "Ru", "Ru", "Ru", "Ru", "Ru", "Ru", "Ru", "Ru", "Ru", "Ru", "Ru", "Ru", "Ru", "Ru", "Ru", "Ru", "Ru", "Ru", "Ru", "Ru", "Ru", "Ru", "Ru", "Ru", "Ru", "Ru", "Ru", "Ru", "Ru", "Ru", "Ru", "Ru", "Ru", "Ru", "Ru", "Ru", "Ru", "Ru", "Ru", "Ru", "Ru", "Ru", "Ru", "Ru", "Ru", "Ru", "Ru", "Ru", "Ru", "Ru", "Ru", "Ru", "Ru", "Ru", "Ru", "Ru"], "positions_A": [[-9.381, 0.267, 18.008], [-9.304, 2.335, 19.385], [-7.658, 1.189, 16.357], [-11.166, 3.272, 17.918], [-11.121, 5.441, 19.408], [-9.323, 4.469, 16.725], [-7.441, 3.285, 17.894], [-7.428, 5.436, 19.395], [-5.688, 4.368, 16.445], [-9.264, 6.574, 18.15], [-9.202, 8.764, 19.277], [-7.628, 7.363, 16.189], [-3.826, 3.378, 17.958], [-3.932, 5.5, 19.361], [-1.941, 4.456, 16.61], [-5.736, 6.564, 17.897], [-5.761, 8.642, 19.291], [-3.848, 7.533, 16.317], [-7.374, 9.732, 17.628], [-7.452, 11.688, 19.282], [-5.389, 10.896, 16.367], [0.018, -0.032, 14.906], [-3.863, -3.204, 15.116], [-2.795, 3.123, 14.95], [-6.278, -0.104, 14.978], [-6.398, 2.667, 15.069], [-2.933, 5.836, 14.962], [-7.348, -3.564, 14.931], [-3.591, -0.447, 15.204], [-5.464, -4.763, 13.626], [-1.778, -1.522, 13.558], [-0.919, 4.742, 13.6], [-4.516, 1.561, 13.619], [-4.719, 4.208, 13.617], [-8.316, 1.024, 13.614], [-5.635, -2.146, 13.518], [-1.949, 1.069, 13.613], [-3.633, -3.146, 12.287], [0.0, 0.0, 12.287], [-6.358, 0.0, 12.287], [-2.725, 3.146, 12.287], [-2.876, 5.768, 12.287], [-6.51, 2.622, 12.287], [-3.785, -0.524, 12.287], [-7.418, -3.671, 12.287], [-1.817, -1.573, 10.939], [-5.45, -4.72, 10.939], [-4.542, 1.573, 10.939], [-0.908, 4.72, 10.939], [-8.326, 1.049, 10.939], [-4.693, 4.195, 10.939], [-1.968, 1.049, 10.939], [-5.601, -2.098, 10.939], [0.0, 0.0, 9.576], [-3.633, -3.146, 9.576], [-2.725, 3.146, 9.576], [-6.358, 0.0, 9.576], [-6.51, 2.622, 9.576], [-2.876, 5.768, 9.576], [-7.418, -3.671, 9.576], [-3.785, -0.524, 9.576], [-5.45, -4.72, 8.232], [-1.817, -1.573, 8.232], [-0.908, 4.72, 8.232], [-4.542, 1.573, 8.232], [-4.693, 4.195, 8.232], [-8.326, 1.049, 8.232], [-5.601, -2.098, 8.232], [-1.968, 1.049, 8.232], [-3.633, -3.146, 7.0], [0.0, 0.0, 7.0], [-6.358, 0.0, 7.0], [-2.725, 3.146, 7.0], [-2.876, 5.768, 7.0], [-6.51, 2.622, 7.0], [-3.785, -0.524, 7.0], [-7.418, -3.671, 7.0]]}, "structure_after_dft": {"cell_A": [[-1.817, 9.439, 0.0], [-7.266, -6.293, 0.0], [0.0, 0.0, 26.408]], "symbols": ["Hf", "S", "S", "Hf", "S", "S", "Hf", "S", "S", "Hf", "S", "S", "Hf", "S", "S", "Hf", "S", "S", "Hf", "S", "S", "Ru", "Ru", "Ru", "Ru", "Ru", "Ru", "Ru", "Ru", "Ru", "Ru", "Ru", "Ru", "Ru", "Ru", "Ru", "Ru", "Ru", "Ru", "Ru", "Ru", "Ru", "Ru", "Ru", "Ru", "Ru", "Ru", "Ru", "Ru", "Ru", "Ru", "Ru", "Ru", "Ru", "Ru", "Ru", "Ru", "Ru", "Ru", "Ru", "Ru", "Ru", "Ru", "Ru", "Ru", "Ru", "Ru", "Ru", "Ru", "Ru", "Ru", "Ru", "Ru", "Ru", "Ru", "Ru", "Ru"], "positions_A": [[-9.066, 0.174, 17.98], [-9.066, 2.312, 19.359], [-7.417, 1.255, 16.499], [-10.871, 3.275, 17.849], [-10.977, 5.469, 19.336], [-8.968, 4.472, 16.749], [-7.141, 3.344, 18.072], [-7.134, 5.574, 19.346], [-5.623, 4.4, 16.378], [-9.13, 6.548, 18.184], [-8.941, 8.735, 19.309], [-7.42, 7.421, 16.061], [-3.614, 3.519, 17.718], [-3.72, 5.546, 19.224], [-1.568, 4.432, 16.467], [-5.444, 6.628, 17.732], [-5.495, 8.651, 19.193], [-3.459, 7.744, 16.108], [-7.151, 9.763, 17.606], [-7.08, 11.737, 19.241], [-5.166, 10.841, 16.35], [-0.104, -0.041, 14.945], [-3.756, -3.202, 15.009], [-2.774, 3.104, 14.967], [-6.272, -0.03, 14.963], [-6.421, 2.684, 15.049], [-2.872, 5.798, 15.111], [-7.325, -3.479, 15.016], [-3.618, -0.499, 15.182], [-5.462, -4.723, 13.632], [-1.808, -1.579, 13.583], [-0.906, 4.768, 13.603], [-4.524, 1.566, 13.637], [-4.715, 4.186, 13.61], [-8.339, 1.028, 13.632], [-5.62, -2.12, 13.542], [-1.99, 1.031, 13.606], [-3.633, -3.146, 12.312], [0.0, 0.0, 12.312], [-6.358, 0.0, 12.312], [-2.725, 3.146, 12.312], [-2.876, 5.768, 12.312], [-6.51, 2.622, 12.312], [-3.785, -0.524, 12.312], [-7.418, -3.671, 12.312], [-1.817, -1.573, 10.972], [-5.45, -4.72, 10.972], [-4.542, 1.573, 10.972], [-0.908, 4.72, 10.972], [-8.326, 1.049, 10.972], [-4.693, 4.195, 10.972], [-1.968, 1.049, 10.972], [-5.601, -2.098, 10.972], [0.0, 0.0, 9.605], [-3.633, -3.146, 9.605], [-2.725, 3.146, 9.605], [-6.358, 0.0, 9.605], [-6.51, 2.622, 9.605], [-2.876, 5.768, 9.605], [-7.418, -3.671, 9.605], [-3.785, -0.524, 9.605], [-5.45, -4.72, 8.271], [-1.817, -1.573, 8.271], [-0.908, 4.72, 8.271], [-4.542, 1.573, 8.271], [-4.693, 4.195, 8.271], [-8.326, 1.049, 8.271], [-5.601, -2.098, 8.271], [-1.968, 1.049, 8.271], [-3.633, -3.146, 7.006], [0.0, 0.0, 7.006], [-6.358, 0.0, 7.006], [-2.725, 3.146, 7.006], [-2.876, 5.768, 7.006], [-6.51, 2.622, 7.006], [-3.785, -0.524, 7.006], [-7.418, -3.671, 7.006]]}}], "notes_on_the_results": {"notes": ["in the first cell, the atoms of the sheet's lowest plane lie from 1.03 to 1.72 Å over the contact's top plane, and the barriers are means over places that differ by up to 0.25 eV", "in the second cell, the atoms of the sheet's lowest plane lie from 1.03 to 1.72 Å over the contact's top plane, and the barriers are means over places that differ by up to 0.27 eV", "a bond in the sheet has changed by over 10%, so the barriers only say where the free sheet's edges would lie"]}, "run_times": ["starting structure from the learned potential PET-MAD, 2 runs (69 to 77 atoms): 50 to 52 s each on 16 vCPUs (AMD EPYC).", "r²SCAN+rVV10 relaxation in our DFT code, 2 runs (69 to 77 atoms): 1,056 to 1,098 s each on 16 vCPUs (AMD EPYC, Intel Xeon).", "r²SCAN+rVV10 single point in our DFT code, 2 runs (69 to 77 atoms): 103 to 118 s each on 60 vCPUs (AMD EPYC).", "r²SCAN+rVV10 single points on the whole and its two parts in our DFT code, 2 runs (69 to 77 atoms): 117 to 145 s each on 16 vCPUs (AMD EPYC)."]}